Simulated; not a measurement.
{"series": "Ions by the loss of F from SbF₃₋ₙClₙ, in the gas", "what_changes": "the number of F ligands that Cl replaces, n", "about": "These values are gathered from the members' own records, and the series may have further members that aren't given here. A pair of members is compared in the methods that have both. The methods disagree on it if two put it in opposite orders, each by more than any stated margin, and it's otherwise too close to tell if one is within that margin. Signs are counted likewise. A percentage is null where the mean size is within the margin. Agreement between methods doesn't show that they're right.", "quantities": [{"quantity": "the threshold at 0 K of dissociative attachment, with the electron on what is lost, in eV", "methods_and_checks": ["A threshold is the least energy that an electron has to bring for the parts at rest, with no barrier or resonance calculated, and a negative one means that the step gives out energy. Single points in PySCF, in a triple-zeta basis with diffuse functions (quadruple zeta for CCSD(T)), on ωB97X-D3(BJ) structures, with a shared spin–orbit shift and, unless the value is vertical, zero-point energy. A member may never have been made. Each ion has the lowest form that any start reached. Other isomers weren't searched for, and may lie lower. Thresholds of attachment aren't checked against measurements."], "members": [{"member": "e⁻ + SbF3 → SbF2 + F⁻", "ωB97M-V": 1.6, "PBE0-D3(BJ)": 1.6, "r²SCAN-D4": 1.69, "B2GP-PLYP-D3(BJ)": 1.58, "CCSD(T)": 1.71}, {"member": "e⁻ + SbF2Cl → SbFCl + F⁻", "ωB97M-V": 1.43, "PBE0-D3(BJ)": 1.43, "r²SCAN-D4": 1.52, "B2GP-PLYP-D3(BJ)": 1.41, "CCSD(T)": 1.53}, {"member": "e⁻ + SbFCl2 → SbCl2 + F⁻", "ωB97M-V": 1.26, "PBE0-D3(BJ)": 1.26, "r²SCAN-D4": 1.35, "B2GP-PLYP-D3(BJ)": 1.24, "CCSD(T)": 1.35}], "agreement": {"margin": 0.05, "all methods": {"on_each_member's_sign": {"agree": 3, "disagree": 0}, "on_each_pair's_order": {"agree": 3, "disagree": 0}}, "PBE0-D3(BJ) against ωB97M-V": {"on_each_member's_sign": {"agree": 3, "disagree": 0}, "on_each_pair's_order": {"agree": 3, "disagree": 0}, "mean_difference": 0.0, "mean_absolute_difference_as_percent_of_the_mean_size": 0.0, "mean_absolute_difference_in_changes_between_members_as_percent_of_their_mean_size": 0.0}, "r²SCAN-D4 against ωB97M-V": {"on_each_member's_sign": {"agree": 3, "disagree": 0}, "on_each_pair's_order": {"agree": 3, "disagree": 0}, "mean_difference": 0.09, "mean_absolute_difference_as_percent_of_the_mean_size": 6.3, "mean_absolute_difference_in_changes_between_members_as_percent_of_their_mean_size": 0.0}, "B2GP-PLYP-D3(BJ) against ωB97M-V": {"on_each_member's_sign": {"agree": 3, "disagree": 0}, "on_each_pair's_order": {"agree": 3, "disagree": 0}, "mean_difference": -0.02, "mean_absolute_difference_as_percent_of_the_mean_size": 1.4, "mean_absolute_difference_in_changes_between_members_as_percent_of_their_mean_size": 0.0}, "CCSD(T) against ωB97M-V": {"on_each_member's_sign": {"agree": 3, "disagree": 0}, "on_each_pair's_order": {"agree": 3, "disagree": 0}, "mean_difference": 0.1, "mean_absolute_difference_as_percent_of_the_mean_size": 7.0, "mean_absolute_difference_in_changes_between_members_as_percent_of_their_mean_size": 5.9}}}, {"quantity": "the threshold at 0 K of dissociative ionisation, in eV", "methods_and_checks": ["A threshold is the least energy that an electron has to bring for the parts at rest, with no barrier or resonance calculated, and a negative one means that the step gives out energy. Single points in PySCF, in a triple-zeta basis with diffuse functions (quadruple zeta for CCSD(T)), on ωB97X-D3(BJ) structures, with a shared spin–orbit shift and, unless the value is vertical, zero-point energy. A member may never have been made. Each ion has the lowest form that any start reached. Other isomers weren't searched for, and may lie lower. The check that follows covers only the members that are marked as within it. On 16 measured thresholds of dissociative ionisation (of halomethanes, three hydrides and three carbonyls), ωB97M-V is off by a mean of 0.25 eV (2.1%), which passes the limit of 3% that was set beforehand, as do its trends."], "members": [{"member": "e⁻ + SbF3 → SbF2⁺ + F + 2 e⁻", "ωB97M-V": 13.59, "PBE0-D3(BJ)": 13.52, "r²SCAN-D4": 13.68, "B2GP-PLYP-D3(BJ)": 13.56, "CCSD(T)": 13.64}, {"member": "e⁻ + SbF2Cl → SbFCl⁺ + F + 2 e⁻", "ωB97M-V": 13.23, "PBE0-D3(BJ)": 13.14, "r²SCAN-D4": 13.29, "B2GP-PLYP-D3(BJ)": 13.19, "CCSD(T)": 13.28}, {"member": "e⁻ + SbFCl2 → SbCl2⁺ + F + 2 e⁻", "ωB97M-V": 12.93, "PBE0-D3(BJ)": 12.81, "r²SCAN-D4": 12.97, "B2GP-PLYP-D3(BJ)": 12.87, "CCSD(T)": 12.97}], "agreement": {"margin": 0.05, "all methods": {"on_each_member's_sign": {"agree": 3, "disagree": 0}, "on_each_pair's_order": {"agree": 3, "disagree": 0}}, "PBE0-D3(BJ) against ωB97M-V": {"on_each_member's_sign": {"agree": 3, "disagree": 0}, "on_each_pair's_order": {"agree": 3, "disagree": 0}, "mean_difference": -0.0933, "mean_absolute_difference_as_percent_of_the_mean_size": 0.7, "mean_absolute_difference_in_changes_between_members_as_percent_of_their_mean_size": 7.6}, "r²SCAN-D4 against ωB97M-V": {"on_each_member's_sign": {"agree": 3, "disagree": 0}, "on_each_pair's_order": {"agree": 3, "disagree": 0}, "mean_difference": 0.0633, "mean_absolute_difference_as_percent_of_the_mean_size": 0.5, "mean_absolute_difference_in_changes_between_members_as_percent_of_their_mean_size": 7.6}, "B2GP-PLYP-D3(BJ) against ωB97M-V": {"on_each_member's_sign": {"agree": 3, "disagree": 0}, "on_each_pair's_order": {"agree": 3, "disagree": 0}, "mean_difference": -0.0433, "mean_absolute_difference_as_percent_of_the_mean_size": 0.3, "mean_absolute_difference_in_changes_between_members_as_percent_of_their_mean_size": 4.5}, "CCSD(T) against ωB97M-V": {"on_each_member's_sign": {"agree": 3, "disagree": 0}, "on_each_pair's_order": {"agree": 3, "disagree": 0}, "mean_difference": 0.0467, "mean_absolute_difference_as_percent_of_the_mean_size": 0.4, "mean_absolute_difference_in_changes_between_members_as_percent_of_their_mean_size": 1.5}}}, {"quantity": "the threshold at 0 K of dissociative attachment, with the electron on what remains, in eV", "methods_and_checks": ["A threshold is the least energy that an electron has to bring for the parts at rest, with no barrier or resonance calculated, and a negative one means that the step gives out energy. Single points in PySCF, in a triple-zeta basis with diffuse functions (quadruple zeta for CCSD(T)), on ωB97X-D3(BJ) structures, with a shared spin–orbit shift and, unless the value is vertical, zero-point energy. A member may never have been made. Each ion has the lowest form that any start reached. Other isomers weren't searched for, and may lie lower. Thresholds of attachment aren't checked against measurements."], "members": [{"member": "e⁻ + SbF3 → SbF2⁻ + F", "ωB97M-V": 3.52, "PBE0-D3(BJ)": 3.48, "r²SCAN-D4": 3.7, "B2GP-PLYP-D3(BJ)": 3.6, "CCSD(T)": 3.65}, {"member": "e⁻ + SbF2Cl → SbFCl⁻ + F", "note": "The methods disagree on the spin of SbFCl⁻: the triplet is lower in r²SCAN-D4, by up to 0.03 eV. The relaxed SbFCl⁻ is taken as the singlet in every method.", "ωB97M-V": 3.1, "PBE0-D3(BJ)": 3.08, "r²SCAN-D4": 3.29, "B2GP-PLYP-D3(BJ)": 3.17, "CCSD(T)": 3.22}, {"member": "e⁻ + SbFCl2 → SbCl2⁻ + F", "note": "The methods disagree on the spin of SbCl2⁻: the triplet is lower in PBE0-D3(BJ) and r²SCAN-D4, by up to 0.10 eV. The relaxed SbCl2⁻ is taken as the singlet in every method.", "ωB97M-V": 2.71, "PBE0-D3(BJ)": 2.69, "r²SCAN-D4": 2.9, "B2GP-PLYP-D3(BJ)": 2.77, "CCSD(T)": 2.8}], "agreement": {"margin": 0.05, "all methods": {"on_each_member's_sign": {"agree": 3, "disagree": 0}, "on_each_pair's_order": {"agree": 3, "disagree": 0}}, "PBE0-D3(BJ) against ωB97M-V": {"on_each_member's_sign": {"agree": 3, "disagree": 0}, "on_each_pair's_order": {"agree": 3, "disagree": 0}, "mean_difference": -0.0267, "mean_absolute_difference_as_percent_of_the_mean_size": 0.9, "mean_absolute_difference_in_changes_between_members_as_percent_of_their_mean_size": 2.5}, "r²SCAN-D4 against ωB97M-V": {"on_each_member's_sign": {"agree": 3, "disagree": 0}, "on_each_pair's_order": {"agree": 3, "disagree": 0}, "mean_difference": 0.187, "mean_absolute_difference_as_percent_of_the_mean_size": 6.0, "mean_absolute_difference_in_changes_between_members_as_percent_of_their_mean_size": 1.2}, "B2GP-PLYP-D3(BJ) against ωB97M-V": {"on_each_member's_sign": {"agree": 3, "disagree": 0}, "on_each_pair's_order": {"agree": 3, "disagree": 0}, "mean_difference": 0.07, "mean_absolute_difference_as_percent_of_the_mean_size": 2.3, "mean_absolute_difference_in_changes_between_members_as_percent_of_their_mean_size": 2.5}, "CCSD(T) against ωB97M-V": {"on_each_member's_sign": {"agree": 3, "disagree": 0}, "on_each_pair's_order": {"agree": 3, "disagree": 0}, "mean_difference": 0.113, "mean_absolute_difference_as_percent_of_the_mean_size": 3.6, "mean_absolute_difference_in_changes_between_members_as_percent_of_their_mean_size": 4.9}}}]}